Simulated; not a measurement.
{"material": "amorphous SiO₂/largely crystalline HfO₂ with an oxide layer of 75% Al and 25% Eu", "family": "dipole layers between amorphous silica and largely crystalline hafnia", "design": {"dopant": "Eu", "codopant": "Al", "share": 75}, "added_cations_1e14_per_cm2": {"Al": 5.44, "Eu": 1.81}, "method": "Learned potentials made this structure. NEP89 quenched the two films, and PET-MAD relaxed them, and then, with every mass set to 25 u, melted the middle of the stack at 5000 K, held it at 3200 K for 4.5 ps, cooled it to 1400 K in 9 ps and then to 100 K, and relaxed it. r²SCAN in VASP at 420 eV (PAW, Γ point, dipole correction) then relaxed it for up to 12 steps, towards 0.12 eV/Å. Atoms tagged 0 stayed where the potentials put them, and those tagged 2 moved as one body. A threshold shift is the vacuum step of a blank, which is the same stack with a layer of HfO₂, less this stack's. The learned potential is poor for open 4f shells, so it melted Y in place of Eu, and only the DFT relaxation tells the two apart. There Eu is trivalent, with its 4f electrons held in the core, so their levels are left out of the gap. Our DFT code has no PAW file of Eu, Gd or Yb with 4f in the core, so VASP calculated these cells. The undoped ones are our DFT code's.", "check_against_measurements": "This method missed its check: for six elements, differences between mean shifts were 0.32 V off, where 0.25 was allowed and predicting no change gives 0.44. That supports a large change's direction, and not its size. The other quantities are unchecked. Measured with Al alone, in other stacks: +40 mV for each 10¹⁴/cm² (Suarez-Segovia et al., IEEE Electron Device Letters), and +0.12 V for 0.56 nm of its oxide (Zheng et al., IEEE Transactions on Electron Devices, 2022). No measured shift was compared for Eu.", "limits": "There is no silicon channel, gate metal or fixed charge, and the layer was put at the interface by hand. The potentials have no explicit long-range electrostatics. PET-MAD's energies favour large dipoles more than r²SCAN's do, so it probably exaggerates differences between layers. The slab's free faces can set its gap. The melt's height is fixed by an assumed volume for each oxide, which the added thickness mostly repeats.", "note": "This is one small glass. Its step scatters from glass to glass by 0.6 to 1.2 V, depending on the layer, so only the mean of many is a prediction. A state's shares are of its weight inside VASP's PAW spheres, and another division would give other shares.", "zero_of_the_shifts": "The blank only adds HfO₂ to HfO₂, which should shift nothing, yet its vacuum step lies 0.26 ± 0.05 V from that of the stack with no layer, for an unknown cause. So the zero of these shifts is unsure by about that much, and those from the blank were mostly more negative than the measured ones.", "threshold_shift_of_all_cells_V": {"mean": 0.061, "standard_error": 0.088, "cells": 125, "mean_from_the_stack_with_no_layer": 0.329}, "r2SCAN": {"vacuum_step_hafnia_less_silica_eV": -1.225, "slab_gap_eV": 4.449, "highest_filled_state_shares": {"O": 0.96, "Si": 0.0, "Hf": 0.03, "Al": 0.0, "Eu": 0.01}, "lowest_empty_state_shares": {"O": 0.14, "Si": 0.0, "Hf": 0.86, "Al": 0.0, "Eu": 0.0}, "threshold_shift_V": 0.218, "largest_force_left_eV_per_angstrom": 0.11, "dopants": {"Al": {"effective_coordination_number": 3.89, "oxygen_bond_angstrom": 1.759, "share_of_its_oxygens_on_Si": 0.17, "share_of_its_oxygens_on_Hf": 0.72}, "Eu": {"effective_coordination_number": 5.56, "oxygen_bond_angstrom": 2.328, "share_of_its_oxygens_on_Si": 0.2, "share_of_its_oxygens_on_Hf": 0.7}}, "Si_O_Si_bridges": 45, "oxygens_on_one_Si": 6, "O_O_bonds": 0}, "structure_from_the_learned_potentials": {"cell_angstrom": [10.5, 10.5, 29.0], "elements": "O Si O Si O O O O O O Si O Si O O O O Si O Si O O O Si O O Si O O O O Si Si Si O O Si O Si O O O O O O O Si Si Si O Si O Si Si O Si O O O O Si O Si Si O O O O O O Si O O Hf O O Hf Hf Hf Hf O Hf O O Hf O Hf Hf Hf Hf O Hf O O O Hf O O Hf Hf O O O O O O O O O O O Hf Hf O O O O O Hf O Hf Hf O Hf Hf O O O Hf O O O O O O O Hf O O O O O O O O O O Al Al O O O Al Al Al O O O Eu O Eu O Al O", "tags": "01110011101001001010010001100110000011100011000111010000011110111111101121121222211212222111122112211222212212121121222121121112222112111112121111111111111111111111", "positions_angstrom": [[3.092, 1.121, 7.767], [9.865, 9.077, 11.069], [4.801, 6.58, 10.386], [7.312, 10.346, 10.567], [2.183, 6.984, 5.975], [3.866, 6.94, 8.016], [1.514, 2.09, 9.896], [9.902, 8.428, 9.582], [2.653, 0.77, 11.8], [9.058, 6.115, 8.685], [2.304, 9.825, 11.095], [5.565, 9.463, 7.608], [1.804, 0.98, 8.732], [0.408, 6.361, 10.787], [3.583, 2.873, 5.953], [0.832, 9.074, 6.614], [8.871, 2.606, 11.026], [8.568, 6.41, 7.174], [2.14, 10.082, 9.508], [7.041, 9.083, 8.17], [3.903, 4.361, 8.25], [6.408, 8.251, 15.799], [1.005, 6.893, 8.287], [4.42, 4.039, 6.735], [9.868, 6.897, 6.285], [4.997, 7.727, 13.143], [6.627, 0.761, 13.063], [9.535, 0.22, 5.606], [8.294, 2.97, 8.235], [0.289, 1.659, 12.375], [3.334, 8.613, 11.38], [8.001, 0.454, 6.139], [0.483, 0.132, 6.341], [3.167, 1.306, 6.161], [6.786, 10.088, 5.401], [8.024, 4.979, 6.552], [3.08, 4.67, 11.57], [4.516, 3.993, 11.671], [6.075, 3.695, 11.939], [7.524, 7.674, 7.416], [7.779, 2.079, 5.96], [0.487, 0.898, 7.787], [6.997, 8.986, 9.75], [6.686, 3.718, 10.398], [7.997, 10.326, 7.668], [5.934, 3.531, 6.942], [3.774, 6.914, 6.372], [7.786, 2.669, 9.806], [1.619, 2.035, 11.539], [0.837, 9.407, 11.628], [7.532, 3.424, 6.884], [0.832, 7.037, 13.493], [3.947, 5.738, 9.123], [5.308, 9.598, 6.011], [4.627, 8.132, 5.66], [0.841, 7.464, 6.763], [4.285, 0.281, 5.594], [7.039, 1.216, 9.766], [6.336, 10.227, 11.83], [8.905, 10.339, 10.894], [9.223, 2.048, 12.548], [4.343, 5.45, 5.908], [10.326, 6.878, 9.371], [4.22, 7.298, 11.764], [6.081, 2.219, 12.641], [9.306, 7.953, 12.098], [2.037, 3.534, 12.054], [2.731, 5.236, 10.103], [8.252, 0.848, 13.101], [1.712, 0.873, 5.529], [10.295, 6.648, 12.274], [5.027, 10.317, 17.465], [3.649, 3.138, 21.593], [6.354, 8.542, 18.034], [2.609, 6.614, 18.07], [8.85, 8.384, 23.547], [1.188, 8.097, 18.366], [10.146, 3.133, 23.175], [2.235, 8.386, 22.074], [4.898, 3.134, 23.177], [6.37, 10.134, 21.785], [6.335, 1.435, 18.096], [2.751, 9.4, 17.908], [8.899, 6.633, 21.59], [9.09, 10.105, 19.377], [8.849, 1.386, 23.547], [10.146, 6.633, 23.175], [10.148, 10.133, 23.176], [7.483, 1.384, 22.072], [8.401, 4.862, 14.166], [5.322, 6.768, 17.774], [3.699, 3.186, 19.424], [2.378, 1.277, 19.78], [8.898, 10.133, 21.59], [3.6, 8.387, 23.551], [5.196, 4.882, 16.869], [10.415, 3.436, 18.178], [3.6, 4.89, 23.551], [2.234, 4.887, 22.076], [3.953, 6.542, 19.449], [8.007, 7.279, 17.661], [0.79, 4.884, 23.598], [3.6, 1.387, 23.55], [8.85, 4.885, 23.548], [1.121, 6.636, 21.786], [6.864, 5.321, 15.779], [8.9, 3.134, 21.589], [6.043, 8.383, 23.595], [10.163, 8.425, 19.722], [6.372, 3.133, 21.786], [5.922, 0.056, 14.308], [4.898, 10.133, 23.176], [1.122, 1.642, 18.122], [7.622, 8.431, 19.88], [6.042, 1.384, 23.598], [0.16, 9.944, 17.772], [1.121, 3.134, 21.788], [1.121, 10.136, 21.787], [7.484, 4.884, 22.072], [7.595, 1.47, 19.898], [2.233, 1.385, 22.076], [8.893, 6.758, 19.441], [1.104, 7.244, 16.113], [7.483, 8.384, 22.072], [3.791, 10.087, 19.498], [2.618, 4.852, 20.042], [3.543, 5.278, 15.826], [3.649, 10.135, 21.592], [4.897, 6.633, 23.175], [6.37, 6.633, 21.785], [3.65, 6.637, 21.591], [8.084, 4.893, 19.867], [10.381, 9.447, 14.871], [0.792, 8.384, 23.599], [2.441, 3.156, 17.861], [9.5, 5.349, 12.644], [8.884, 3.033, 19.499], [4.924, 1.416, 19.54], [7.614, 10.238, 17.947], [0.792, 1.383, 23.599], [2.429, 8.366, 20.026], [6.042, 4.883, 23.597], [4.919, 4.721, 18.998], [5.26, 2.883, 17.22], [2.08, 0.686, 16.307], [3.216, 6.091, 12.457], [3.768, 8.94, 15.2], [10.396, 7.748, 14.888], [9.391, 3.074, 16.647], [10.244, 1.61, 16.4], [8.85, 6.901, 14.859], [6.771, 4.702, 12.963], [3.466, 10.095, 16.479], [7.552, 6.946, 15.999], [0.389, 0.038, 16.028], [9.005, 3.04, 13.791], [7.954, 2.755, 17.647], [9.783, 4.527, 15.828], [2.862, 6.961, 14.652], [10.15, 1.34, 19.552], [1.256, 5.066, 17.165], [5.001, 8.489, 19.579], [5.414, 8.897, 14.482], [0.05, 6.28, 18.499]]}, "structure_after_r2SCAN": {"cell_angstrom": [10.5, 10.5, 29.0], "elements": "O Si O Si O O O O O O Si O Si O O O O Si O Si O O O Si O O Si O O O O Si Si Si O O Si O Si O O O O O O O Si Si Si O Si O Si Si O Si O O O O Si O Si Si O O O O O O Si O O Hf O O Hf Hf Hf Hf O Hf O O Hf O Hf Hf Hf Hf O Hf O O O Hf O O Hf Hf O O O O O O O O O O O Hf Hf O O O O O Hf O Hf Hf O Hf Hf O O O Hf O O O O O O O Hf O O O O O O O O O O Al Al O O O Al Al Al O O O Eu O Eu O Al O", "tags": "01110011101001001010010001100110000011100011000111010000011110111111101121121222211212222111122112211222212212121121222121121112222112111112121111111111111111111111", "positions_angstrom": [[3.092, 1.121, 7.767], [9.814, 9.079, 11.053], [4.775, 6.552, 10.39], [7.265, 10.338, 10.554], [2.183, 6.984, 5.975], [3.866, 6.94, 8.016], [1.478, 2.085, 9.896], [9.911, 8.439, 9.564], [2.552, 0.778, 11.838], [9.058, 6.115, 8.685], [2.245, 9.829, 11.111], [5.565, 9.463, 7.608], [1.804, 0.98, 8.732], [0.335, 6.313, 10.776], [3.583, 2.873, 5.953], [0.832, 9.074, 6.614], [8.778, 2.61, 11.01], [8.568, 6.41, 7.174], [2.13, 10.091, 9.52], [7.041, 9.083, 8.17], [3.903, 4.361, 8.25], [6.11, 8.242, 15.711], [1.005, 6.893, 8.287], [4.42, 4.039, 6.735], [9.868, 6.897, 6.285], [4.951, 7.727, 13.085], [6.493, 0.761, 13.009], [9.535, 0.22, 5.606], [8.294, 2.97, 8.235], [0.175, 1.685, 12.377], [3.256, 8.598, 11.378], [8.001, 0.454, 6.139], [0.483, 0.132, 6.341], [3.167, 1.306, 6.161], [6.786, 10.088, 5.401], [8.024, 4.979, 6.552], [2.952, 4.68, 11.498], [4.354, 3.929, 11.51], [5.907, 3.666, 11.825], [7.524, 7.674, 7.416], [7.779, 2.079, 5.96], [0.487, 0.898, 7.787], [6.994, 8.966, 9.744], [6.586, 3.698, 10.317], [7.997, 10.326, 7.668], [5.934, 3.531, 6.942], [3.774, 6.914, 6.372], [7.72, 2.659, 9.774], [1.519, 2.043, 11.544], [0.777, 9.402, 11.634], [7.532, 3.424, 6.884], [0.583, 6.913, 13.461], [3.947, 5.738, 9.123], [5.308, 9.598, 6.011], [4.627, 8.132, 5.66], [0.841, 7.464, 6.763], [4.285, 0.281, 5.594], [6.985, 1.199, 9.737], [6.248, 10.207, 11.784], [8.856, 10.344, 10.89], [9.097, 2.051, 12.529], [4.343, 5.45, 5.908], [10.32, 6.881, 9.359], [4.152, 7.282, 11.744], [5.945, 2.202, 12.538], [9.19, 7.935, 12.021], [1.898, 3.569, 12.018], [2.651, 5.289, 10.036], [8.119, 0.848, 13.073], [1.712, 0.873, 5.529], [10.096, 6.578, 12.197], [4.668, 10.298, 17.302], [3.242, 3.095, 21.372], [6.01, 8.496, 17.893], [2.303, 6.651, 17.856], [8.443, 8.341, 23.326], [0.821, 8.086, 18.156], [9.739, 3.09, 22.954], [1.828, 8.343, 21.854], [4.491, 3.091, 22.956], [5.963, 10.091, 21.564], [5.965, 1.379, 17.932], [2.386, 9.39, 17.699], [8.492, 6.59, 21.368], [8.717, 10.066, 19.185], [8.442, 1.343, 23.326], [9.739, 6.59, 22.954], [9.741, 10.09, 22.955], [7.076, 1.341, 21.851], [8.132, 4.875, 14.048], [5.02, 6.705, 17.635], [3.33, 3.134, 19.226], [1.983, 1.226, 19.596], [8.491, 10.09, 21.369], [3.194, 8.344, 23.33], [4.92, 4.832, 16.74], [10.048, 3.362, 18.008], [3.193, 4.847, 23.33], [1.827, 4.844, 21.855], [3.595, 6.518, 19.256], [7.683, 7.236, 17.507], [0.384, 4.841, 23.376], [3.193, 1.344, 23.329], [8.443, 4.842, 23.327], [0.714, 6.593, 21.565], [6.558, 5.298, 15.63], [8.493, 3.091, 21.368], [5.636, 8.34, 23.374], [9.781, 8.408, 19.501], [5.965, 3.09, 21.566], [5.744, 0.094, 14.248], [4.491, 10.09, 22.955], [0.733, 1.574, 17.94], [7.244, 8.374, 19.696], [5.635, 1.34, 23.377], [-0.196, 9.942, 17.56], [0.714, 3.091, 21.567], [0.714, 10.093, 21.566], [7.078, 4.841, 21.851], [7.196, 1.449, 19.7], [1.826, 1.342, 21.855], [8.553, 6.712, 19.255], [0.74, 7.306, 16.031], [7.076, 8.341, 21.851], [3.401, 10.054, 19.302], [2.204, 4.803, 19.797], [3.276, 5.207, 15.727], [3.242, 10.092, 21.371], [4.49, 6.59, 22.954], [5.963, 6.59, 21.564], [3.243, 6.594, 21.37], [7.722, 4.848, 19.647], [10.086, 9.426, 14.642], [0.385, 8.341, 23.378], [2.094, 3.038, 17.672], [9.214, 5.321, 12.501], [8.501, 2.987, 19.287], [4.537, 1.371, 19.361], [7.246, 10.192, 17.782], [0.385, 1.34, 23.378], [2.04, 8.345, 19.819], [5.635, 4.84, 23.376], [4.533, 4.686, 18.845], [4.911, 2.849, 17.1], [1.73, 0.668, 16.095], [3.129, 6.076, 12.416], [3.519, 9.001, 15.017], [10.081, 7.734, 14.75], [9.033, 3.042, 16.445], [9.903, 1.596, 16.18], [8.527, 6.905, 14.702], [6.523, 4.704, 12.864], [3.128, 10.12, 16.299], [7.234, 6.919, 15.856], [0.056, 0.032, 15.804], [8.797, 3.055, 13.752], [7.599, 2.682, 17.437], [9.425, 4.562, 15.736], [2.611, 6.964, 14.616], [9.75, 1.292, 19.359], [0.952, 4.992, 17.057], [4.61, 8.461, 19.381], [5.195, 8.944, 14.386], [-0.263, 6.251, 18.387]]}, "run_times": ["melt and quench of 2 cells with the learned potential PET-MAD, 64 runs (164 atoms): 3,118 to 6,490 s each on 4 vCPUs (AMD EPYC).", "r²SCAN relaxation in VASP, 128 runs (164 atoms): 824 to 10,440 s each on 16 vCPUs (AMD EPYC, Intel Xeon).", "HSE06 single point in VASP, 4 runs (164 atoms): 1,146 to 2,116 s each on 16 vCPUs (AMD EPYC)."]}